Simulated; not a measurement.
{"formula": "CsMo2O2(PO4)(P2O7)", "space_group": "P2_1", "property": "Bader charges", "method": {"name": "r²SCAN+U (U = 2.7 eV on Mo), with Bader's analysis of the density", "program": "our DFT code", "known_error": "In our tests on over 100 crystals, our DFT code's and VASP's mean charges of an element differed by 0.01 e in the median, and by about 0.3 e at most, in perchlorates, where our DFT code's match a calculation with all the electrons."}, "notes": ["Sites are numbered by element in the order of the structure's list, and are given only where an element's atoms differ by 0.05 e or more.", "A Bader charge is not an oxidation state: in a salt it's usually smaller, and in an alloy it also counts how the atoms share the space.", "Our own script averages the atoms' charges, and gives any maximum of the density on a bond between two like atoms of a non-metal or metalloid to those atoms.", "The remaining notes are on the crystal's structure and ground state.", "The gap in r²SCAN+U may be too narrow, but a U on Mo or W can also open a gap in a crystal that is really a metal.", "r²SCAN+U can choose the wrong magnetic order, or give one to a crystal that really has none.", "A U can give moments to a compound with one d electron that really has none, as it does the metal SrVO₃, and VO₂, whose ions really pair."], "caution": "The crystal's structure or ground state is in some doubt; see the notes after the results.", "values": {"mean_charges_e": {"Cs": 0.93, "Mo": 2.71, "P": 3.9, "O": -1.39}, "charges_of_unlike_sites_e": {"O1": -1.6, "O2": -1.53, "O3": -1.48, "O4": -1.46, "O5": -0.77, "O6": -1.46, "O7": -1.54, "O8": -1.49, "O9": -1.49, "O10": -1.48, "O11": -1.5, "O12": -0.78, "O13": -1.46, "O14": -1.48, "O15": -0.8, "O16": -1.49, "O17": -1.47, "O18": -1.51, "O19": -1.47, "O20": -1.53, "O21": -1.47, "O22": -0.76, "O23": -1.47, "O24": -1.48, "O25": -1.53, "O26": -1.6}, "mean_basin_volumes_Å3": {"Cs": 35.4, "Mo": 9.8, "P": 2.8, "O": 16.3}}, "structure": {"cell": {"a": 6.411, "b": 19.713, "c": 9.888, "beta": 106.81}, "sites": [["Cs", "2a", 0.2178, -0.0001, 0.1301], ["Cs", "2a", 0.23, 0.1721, 0.5032], ["Mo", "2a", 0.0611, 0.7917, 0.8918], ["Mo", "2a", 0.1441, 0.502, 0.5733], ["Mo", "2a", 0.3575, 0.8307, 0.446], ["Mo", "2a", 0.44, 0.548, 0.1305], ["P", "2a", 0.0106, 0.0811, 0.7768], ["P", "2a", 0.0974, 0.3463, 0.4556], ["P", "2a", 0.2412, 0.7029, 0.209], ["P", "2a", 0.2615, 0.6345, 0.8077], ["P", "2a", 0.4016, 0.9902, 0.5313], ["P", "2a", 0.4838, 0.2569, 0.2007], ["O", "2a", 0.0288, 0.6611, 0.2161], ["O", "2a", 0.0442, 0.5618, 0.3763], ["O", "2a", 0.0504, 0.3099, 0.3142], ["O", "2a", 0.0583, 0.8182, 0.4662], ["O", "2a", 0.0662, 0.8716, 0.9463], ["O", "2a", 0.0778, 0.4234, 0.4354], ["O", "2a", 0.0913, 0.6837, 0.8252], ["O", "2a", 0.1243, 0.546, 0.1394], ["O", "2a", 0.1634, 0.7535, 0.0918], ["O", "2a", 0.1744, 0.0112, 0.4376], ["O", "2a", 0.1851, 0.597, 0.6666], ["O", "2a", 0.2081, 0.4578, 0.7232], ["O", "2a", 0.2451, 0.2636, 0.1167], ["O", "2a", 0.2499, 0.0734, 0.8605], ["O", "2a", 0.281, 0.8744, 0.2953], ["O", "2a", 0.3246, 0.7367, 0.3531], ["O", "2a", 0.3253, 0.3254, 0.5459], ["O", "2a", 0.3387, 0.5831, 0.9258], ["O", "2a", 0.3732, 0.7906, 0.8782], ["O", "2a", 0.4062, 0.6526, 0.1871], ["O", "2a", 0.4153, 0.9154, 0.5721], ["O", "2a", 0.4419, 0.4677, 0.0792], ["O", "2a", 0.4484, 0.5096, 0.5589], ["O", "2a", 0.4576, 0.0354, 0.6617], ["O", "2a", 0.4659, 0.7761, 0.6455], ["O", "2a", 0.4747, 0.6759, 0.8027]], "relaxed_in": "r²SCAN+U (U = 2.7 eV on Mo)", "starting_structure": "a calculated one from the Materials Project"}, "ground_state": {"method": "r²SCAN+U", "program": "our DFT code", "energy_above_hull_meV_per_atom": 0, "magnetic_order": "ferrimagnetic", "kind_of_order_is_decided_in_this_method": false}, "notes_on_the_results": {"notes": ["The basins leave out 8% of the cell, where the density is under 0.001 electrons per bohr³.", "The remaining notes are on the crystal's structure and ground state.", "The magnetic order is undecided, since the lowest states are too close to rank with confidence. Its opposed Mo moments are equal, as in an antiferromagnet, and it counts as ferrimagnetic only because no symmetry relates their sites."]}, "run_times": {"this_property": ["Our DFT code, r²SCAN+U single point with Bader charges (76 atoms, 48 k-points, spin-polarised): 14 min on 16 vCPUs (Intel Xeon)."]}}